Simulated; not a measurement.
{"formula": "HfZrO4", "space_group": "P-1", "property": "a dopant's or impurity's charge states, levels and formation energy", "of": {"defect": "interstitial Co"}, "series": ["Guests between the atoms in HfZrO4 (P-1)", "Co between the atoms in different crystals"], "results": {"r²SCAN": {"method": {"name": "r²SCAN supercell at one k-point, searched from several starting structures in PBEsol, corrected for its size, and set against HSE06's band edges", "program": "VASP 6.6.1 for the supercells and the alignment of the band edges, and our DFT code for the host's permittivities, gap in HSE06 and competing phases, with our own scripts for the search, the relaxations and the size correction", "known_error": "As it's run here, against 10 measured levels of interstitials (all in Si or Ge), this method was 0.08 eV off on average, or 7% of the gap (18% at worst), where guessing mid-gap is 27% off. Any that it didn't find in the gap (2) count as at its edge. That passed our mark. The tests of the method as it's run here weren't blind: the calculation, and our rules for which values count, were refined after results on those cases had been seen, though nothing was fitted to them. Formation energies were checked only for 8 interstitial 3d metals in Si, and were 0.43 eV (16%) from measured ones on average, and mostly too low.", "formation_energies": "They are VASP's, all lowered by 0.12 eV, which is our DFT code's difference from it on single points at a charge of +2, each with its own elements. That is because VASP's PAW files here are lighter. At a charge of −1 the shifted energy still lies about 0.15 eV below our DFT code's."}, "values": {"host_band_gap_in_HSE06_eV": 5.38, "stable_charges": [4, 3, 2, 1, 0, -1], "further_charges_may_be_stable": true, "transition_levels": [{"charges": "+4/+3", "above_valence_band_eV": 0.23, "below_conduction_band_eV": 5.14}, {"charges": "+3/+2", "above_valence_band_eV": 1.34, "below_conduction_band_eV": 4.03}, {"charges": "+2/+1", "above_valence_band_eV": 3.02, "below_conduction_band_eV": 2.36}, {"charges": "+1/0", "above_valence_band_eV": 4.11, "below_conduction_band_eV": 1.27}, {"charges": "0/-1", "above_valence_band_eV": 4.43, "below_conduction_band_eV": 0.94}], "formation_energy_with_fermi_level_at_valence_band_top_eV": {"+4": -5.21, "+3": -4.98, "+2": -3.64, "+1": -0.61, "0": 3.49, "-1": 7.93}, "formation_energy_with_fermi_level_in_mid_gap_eV": 1.74, "growth_for_these_energies": {"favours_the_defect": "most", "chemical_potentials_from_elements_at_0_K_eV": {"Co": 0.0}, "in_equilibrium_with": ["elemental Co"]}, "unpaired_electrons": {"+4": 3, "+3": 2, "+2": 1, "+1": null, "0": 1, "-1": 0}, "capture_of_a_carrier": {"charge_before": 1, "captures": "hole", "zero_phonon_line_eV": 3.02, "relaxation_energy_eV": 1.12, "mean_phonon_energy_meV": 61, "huang_rhys_factor": 18.4, "classical_barrier_to_nonradiative_capture_eV": 0.8, "emission_peak_if_radiative_eV": 1.9, "emission_width_at_300_K_eV": 0.68}}, "bader_charges": {"method": "Bader's partition of r²SCAN's density in our DFT code, on VASP's structures and spins, in units of e. They are usually much smaller than formal charges.", "by_the_cell's_charge": {"+4": {"guest": 1.54, "nearest_neighbours": [{"element": "O", "count": 4, "mean_charge": -1.15, "in_the_perfect_crystal": -1.33}]}, "+3": {"guest": 1.39, "nearest_neighbours": [{"element": "O", "count": 4, "mean_charge": -1.23, "in_the_perfect_crystal": -1.33}]}, "+2": {"guest": 1.09, "nearest_neighbours": [{"element": "O", "count": 4, "mean_charge": -1.28, "in_the_perfect_crystal": -1.33}]}, "+1": {"guest": 0.8, "nearest_neighbours": [{"element": "O", "count": 4, "mean_charge": -1.33, "in_the_perfect_crystal": -1.33}]}, "0": {"guest": 0.45, "nearest_neighbours": [{"element": "O", "count": 4, "mean_charge": -1.34, "in_the_perfect_crystal": -1.35}]}, "−1": {"guest": 0.1, "nearest_neighbours": [{"element": "O", "count": 4, "mean_charge": -1.34, "in_the_perfect_crystal": -1.35}]}}}, "second_code": {"method": "Our DFT code repeated the stable states in r²SCAN as single points on VASP's structures and spins, with its own PAW files and its own energies of the elements. It then searched each for a lower electronic state, with the spin free and the atoms held. The structures, the band edges, any change in a larger supercell and any hydrogen-like estimate are taken from the first calculation, so those aren't checked.", "levels_above_valence_band": {"(+4/+3)": {"VASP_eV": 0.23, "dft_eV": 0.27, "difference_as_percent_of_the_gap": 0.7}, "(+3/+2)": {"VASP_eV": 1.34, "dft_eV": 1.43, "difference_as_percent_of_the_gap": 1.6}, "(+2/+1)": {"VASP_eV": 3.02, "dft_eV": 3.08, "difference_as_percent_of_the_gap": 1.1}, "(+1/0)": {"VASP_eV": 4.11, "dft_eV": 4.15, "difference_as_percent_of_the_gap": 0.7}, "(0/−1)": {"VASP_eV": 4.43, "dft_eV": 4.49, "difference_as_percent_of_the_gap": 1.0}}, "formation_energy_from_the_elements_in_mid_gap": {"VASP_eV": 1.86, "dft_eV": 1.74, "difference_as_percent": -6.2}, "search_by_charge": {"+4": "It found no state more than 0.05 eV lower.", "+3": "It found no state more than 0.05 eV lower.", "+2": "It found no state more than 0.05 eV lower.", "+1": "It found no state more than 0.05 eV lower.", "0": "It found no state more than 0.05 eV lower.", "−1": "It found no state more than 0.05 eV lower."}}, "g0w0": {"method": "Our DFT code ran G₀W₀ from r²SCAN, without spin–orbit coupling, on the host's own cell, with a k-mesh of 3×3×3, and on the defect's closed shells, with the supercell's 72 sites and one k-point. A closed shell's quasiparticle gives the level with the atoms held, and our own code corrects that for the cell's size, taking its charge as a point. VASP's energy of the relaxation that follows is added where an electron leaves, and subtracted where one arrives. A level that takes several electrons at once is the mean of its steps. These levels weren't converged in the cell's size or checked against measurements, and a d or f level can depend strongly on the functional from which G₀W₀ starts.", "host's_gap_eV": 5.74, "levels": {"(0/−1)": {"r²SCAN's_level_as_percent_of_HSE06's_gap": 82, "G₀W₀'s_level_above_its_valence_band_eV": 4.53, "as_percent_of_its_gap": 79, "steps": [{"from_charge": -1, "to_charge": 0, "G₀W₀'s_level_with_the_atoms_held_eV": 3.69, "r²SCAN's_relaxation_energy_eV": 0.84}]}}}}, "HSE06": {"method": {"name": "HSE06 supercell at one k-point, with the atoms relaxed from where r²SCAN left them after a search in PBEsol, and also from where the other hybrid did, and corrected for its size", "program": "Our DFT code, after the semilocal runs in VASP 6.6.1, with our own scripts for the search, the relaxations and the size correction", "known_error": "As it's run here, against 9 measured levels of interstitials (all in Si or Ge), this method was 0.13 eV off on average, or 12% of the gap (28% at worst), where guessing mid-gap is 26% off. Any that it didn't find in the gap (2) count as at its edge. That missed our pass mark, since it lacked over a fifth of the levels. It gave no value for 1 more. The tests of the method as it's run here weren't blind: the calculation, and our rules for which values count, were refined after results on those cases had been seen, though nothing was fitted to them."}, "values": {"host_band_gap_eV": 5.45, "stable_charges": [3, 2, 1, 0, -1], "transition_levels": [{"charges": "+3/+2", "above_valence_band_eV": 1.2, "below_conduction_band_eV": 4.25}, {"charges": "+2/+1", "above_valence_band_eV": 3.08, "below_conduction_band_eV": 2.37}, {"charges": "+1/0", "above_valence_band_eV": 4.51, "below_conduction_band_eV": 0.93}, {"charges": "0/-1", "above_valence_band_eV": 4.99, "below_conduction_band_eV": 0.45}], "capture_of_a_carrier": {"charge_before": 1, "captures": "hole", "zero_phonon_line_eV": 3.08, "relaxation_energy_eV": 1.36, "mean_phonon_energy_meV": 63, "huang_rhys_factor": 21.6, "classical_barrier_to_nonradiative_capture_eV": 0.54, "emission_peak_if_radiative_eV": 1.72, "emission_width_at_300_K_eV": 0.75}}}, "DD-RSH-CAM": {"method": {"name": "DD-RSH-CAM supercell at one k-point, with the atoms relaxed from where r²SCAN left them after a search in PBEsol, and also from where the other hybrid did, and corrected for its size", "program": "Our DFT code, after the semilocal runs in VASP 6.6.1, with our own scripts for the search, the relaxations and the size correction", "known_error": "As it's run here, against 9 measured levels of interstitials (all in Si or Ge), this method was 0.23 eV off on average, or 20% of the gap (54% at worst), and mostly too high, where guessing mid-gap is 26% off. Any that it didn't find in the gap (2) count as at its edge. That missed our pass mark, since it lacked over a fifth of the levels. It gave no value for 1 more. The tests of the method as it's run here weren't blind: the calculation, and our rules for which values count, were refined after results on those cases had been seen, though nothing was fitted to them."}, "values": {"host_band_gap_eV": 6.53, "stable_charges": null, "transition_levels": [{"charges": "+3/+2", "above_valence_band_eV": 1.4, "below_conduction_band_eV": 5.13}, {"charges": "+2/+1", "above_valence_band_eV": 4.37, "below_conduction_band_eV": 2.15}, {"charges": "+1/0", "above_valence_band_eV": 5.71, "below_conduction_band_eV": 0.82}, {"charges": "0/-1", "above_valence_band_eV": 5.73, "below_conduction_band_eV": 0.8}], "capture_of_a_carrier": {"charge_before": 1, "captures": "hole", "zero_phonon_line_eV": 4.37, "relaxation_energy_eV": 1.12, "mean_phonon_energy_meV": null, "huang_rhys_factor": null, "classical_barrier_to_nonradiative_capture_eV": null, "emission_peak_if_radiative_eV": 3.26, "emission_width_at_300_K_eV": null}}}}, "agreement": "The functionals r²SCAN and HSE06 agree that this defect can turn positive (a donor level) or negative (an acceptor level), but not on its charges: in r²SCAN it is stable at a charge of +4, +3, +2, +1, 0 and −1; in HSE06 at +3, +2, +1, 0 and −1. A level counts here however deep it is, and needn't dope the crystal. Further charges may be stable in r²SCAN. The defect has no settled list of charges in DD-RSH-CAM. Of the levels that can be compared, (+2/+1) differs most: r²SCAN, HSE06 and DD-RSH-CAM put it 56%, 57% and 67% of the way up their gaps, and differ by 11% of the gap. These results aren't independent: the hybrids start from r²SCAN's structures and spins, or from each other's, and try no other charge, and r²SCAN takes HSE06's band edges. At a charge of +5 their spins differ, with a net moment of 2 μB in r²SCAN, 2 μB in HSE06 and 4 μB in DD-RSH-CAM. At a charge of +2 their spins differ, with a net moment of 1 μB in r²SCAN, 1 μB in HSE06 and 3 μB in DD-RSH-CAM. At a charge of −1 their spins differ, with a net moment of 0 μB in r²SCAN, 0 μB in HSE06 and 2 μB in DD-RSH-CAM.", "formation_energy_from_the_elements_in_mid_gap": {"about": "The guest comes from its element at 0 K, and any atom that it replaces returns to its own, so no compound limits their chemical potentials. The Fermi level is in the middle of HSE06's gap, and each method has its own lowest charge there. The elements have r²SCAN's structures and magnetic orders in each method, but for weak moments and moves worth under 0.05 eV, and any change that r²SCAN found in a larger supercell is added in each. Unless it's noted otherwise, the r²SCAN and rev-vdW-DF2 values are VASP's, shifted by our DFT code's difference from it on single points in r²SCAN. The HSE06 value comes from the same code and supercells as its levels, with no dispersion forces. The rev-vdW-DF2 value comes from single points in VASP on r²SCAN's structures and spins, at each charge within 0.5 eV of the lowest in r²SCAN. HSE06's and rev-vdW-DF2's formation energies haven't been checked against measurements. HSE06's value rests on elemental Co, and a hybrid is poorly suited to a magnetic metal.", "r²SCAN": {"program": "VASP, shifted towards our DFT code", "charge": 2, "energy_eV": 1.74}, "HSE06": {"program": "our DFT code", "charge": 2, "energy_eV": 1.14, "by_charge_with_fermi_level_at_valence_band_top_eV": {"+3": -5.51, "+2": -4.31, "+1": -1.23, "0": 3.29, "−1": 8.28}}, "rev-vdW-DF2": {"program": "VASP, shifted towards our DFT code", "charge": 2, "energy_eV": 2.21}, "agreement": {"on_the_sign": "they agree", "spread_eV": 1.07, "spread_as_percent_of_the_mean_size": 63}}, "explaining_quantities": {"about": "These are for the first supercell, and the charges that came out stable, except those whose energy is only an estimate. Each functional relaxes from the last one's structure, and stops once it's predicted to gain under 8 meV more (16 in r²SCAN, after its first step), so distances may be a few hundredths of an Å off its own minimum, or still the last one's. One k-point can split bonds that should be equal, by as much as 6% for a soft centre in a narrow gap, and so a splitting of that size doesn't show a real distortion. A guest's move off its site may be false too. Orbitals are Kohn–Sham ones at the supercell's one k-point, which misses the band edges, and count from that functional's own valence-band top with no correction for the cell's charge, so they aren't transition levels. The nearest atoms needn't all be bonded.", "host_band_edges_on_r²SCAN's_structure_with_the_mean_potentials_aligned": {"r²SCAN": {"valence_band_top_eV": 0.0, "conduction_band_bottom_eV": 4.29}, "HSE06": {"valence_band_top_eV": -0.7, "conduction_band_bottom_eV": 4.68}}, "host_static_permittivity_in_r²SCAN_principal_values": [15.5, 19.6, 21.4], "r²SCAN": {"moments_and_shares": "within VASP's atomic spheres", "by_charge": {"+4": {"nearest_atoms_Å": {"O": [1.77, 1.77, 1.84, 1.84]}, "largest_move_of_a_host_atom_Å": 0.36, "the_cell's_moment_μB": 3, "moment_on_the_guest_μB": 2.09, "highest_filled_orbital": {"eV": -0.17, "percent_on_the_guest": 0}, "lowest_empty_orbital": {"eV": 0.28, "percent_on_the_guest": 57}}, "+3": {"nearest_atoms_Å": {"O": [1.83, 1.83, 1.84, 1.85]}, "largest_move_of_a_host_atom_Å": 0.32, "the_cell's_moment_μB": 2, "moment_on_the_guest_μB": 1.77, "highest_filled_orbital": {"eV": 0.07, "percent_on_the_guest": 57}, "lowest_empty_orbital": {"eV": 1.34, "percent_on_the_guest": 80}}, "+2": {"nearest_atoms_Å": {"O": [1.88, 1.88, 1.9, 1.9]}, "largest_move_of_a_host_atom_Å": 0.25, "the_cell's_moment_μB": 1, "moment_on_the_guest_μB": 1.0, "highest_filled_orbital": {"eV": 1.02, "percent_on_the_guest": 78}, "lowest_empty_orbital": {"eV": 2.98, "percent_on_the_guest": 89}}, "+1": {"is_settled": false, "nearest_atoms_Å": {"O": [2.0, 2.01, 2.04, 2.04], "Hf": [2.49, 2.49]}, "largest_move_of_a_host_atom_Å": 0.21, "the_cell's_moment_μB": 2, "moment_on_the_guest_μB": 1.88, "highest_filled_orbital": {"eV": 2.28, "percent_on_the_guest": 88}, "lowest_empty_orbital": {"eV": 4.19, "percent_on_the_guest": 75}}, "0": {"nearest_atoms_Å": {"O": [1.91, 1.98, 2.02, 2.1]}, "largest_move_of_a_host_atom_Å": 0.2, "the_cell's_moment_μB": 1, "moment_on_the_guest_μB": 1.29, "highest_filled_orbital": {"eV": 2.66, "percent_on_the_guest": 53}, "lowest_empty_orbital": {"eV": 4.11, "percent_on_the_guest": 62}}, "-1": {"nearest_atoms_Å": {"O": [1.89, 1.96, 2.01, 2.28]}, "largest_move_of_a_host_atom_Å": 0.22, "the_cell's_moment_μB": 0, "highest_filled_orbital": {"eV": 2.98, "percent_on_the_guest": 83}, "lowest_empty_orbital": {"eV": 4.51, "percent_on_the_guest": 1}}}}, "HSE06": {"moments_and_shares": "Hirshfeld's and Voronoi's, in our DFT code", "by_charge": {"+3": {"nearest_atoms_Å": {"O": [1.81, 1.81, 1.83, 1.84]}, "largest_move_of_a_host_atom_Å": 0.33, "the_cell's_moment_μB": 2, "moment_on_the_guest_μB": 1.83, "highest_filled_orbital": {"eV": -0.15, "percent_on_the_guest": 1}, "lowest_empty_orbital": {"eV": 3.11, "percent_on_the_guest": 76}}, "+2": {"nearest_atoms_Å": {"O": [1.87, 1.87, 1.89, 1.9]}, "largest_move_of_a_host_atom_Å": 0.26, "the_cell's_moment_μB": 1, "moment_on_the_guest_μB": 0.97, "highest_filled_orbital": {"eV": 0.35, "percent_on_the_guest": 59}, "lowest_empty_orbital": {"eV": 4.98, "percent_on_the_guest": 57}}, "+1": {"nearest_atoms_Å": {"O": [2.0, 2.0, 2.04, 2.04], "Hf": [2.48, 2.48]}, "largest_move_of_a_host_atom_Å": 0.21, "the_cell's_moment_μB": 2, "moment_on_the_guest_μB": 1.87, "highest_filled_orbital": {"eV": 1.86, "percent_on_the_guest": 78}, "lowest_empty_orbital": {"eV": 5.54, "percent_on_the_guest": 4}}, "0": {"nearest_atoms_Å": {"O": [1.92, 1.98, 2.01, 2.12]}, "largest_move_of_a_host_atom_Å": 0.21, "the_cell's_moment_μB": 1, "moment_on_the_guest_μB": 1.45, "highest_filled_orbital": {"eV": 3.25, "percent_on_the_guest": 37}, "lowest_empty_orbital": {"eV": 5.6, "percent_on_the_guest": 10}}, "-1": {"nearest_atoms_Å": {"O": [1.87, 1.94, 2.02, 2.28]}, "largest_move_of_a_host_atom_Å": 0.26, "the_cell's_moment_μB": 0, "highest_filled_orbital": {"eV": 3.08, "percent_on_the_guest": 50}, "lowest_empty_orbital": {"eV": 5.68, "percent_on_the_guest": 0}}}}, "DD-RSH-CAM": {"moments_and_shares": "Hirshfeld's and Voronoi's, in our DFT code", "by_charge": {"+5": {"is_settled": false, "nearest_atoms_Å": {"O": [1.79, 1.8, 1.82, 1.86]}, "largest_move_of_a_host_atom_Å": 0.42, "the_cell's_moment_μB": 4, "moment_on_the_guest_μB": 2.06, "highest_filled_orbital": {"eV": -0.14, "percent_on_the_guest": 0}, "lowest_empty_orbital": {"eV": 2.76, "percent_on_the_guest": 4}}, "+3": {"is_settled": false, "nearest_atoms_Å": {"O": [1.82, 1.82, 1.82, 1.82]}, "largest_move_of_a_host_atom_Å": 0.33, "the_cell's_moment_μB": 2, "moment_on_the_guest_μB": 2.06, "highest_filled_orbital": {"eV": -0.15, "percent_on_the_guest": 0}, "lowest_empty_orbital": {"eV": 4.3, "percent_on_the_guest": 45}}, "+2": {"is_settled": false, "nearest_atoms_Å": {"O": [1.93, 1.93, 1.97, 1.97]}, "largest_move_of_a_host_atom_Å": 0.29, "the_cell's_moment_μB": 3, "moment_on_the_guest_μB": 2.71, "highest_filled_orbital": {"eV": 0.24, "percent_on_the_guest": 16}, "lowest_empty_orbital": {"eV": 6.48, "percent_on_the_guest": 26}}, "+1": {"is_settled": false, "nearest_atoms_Å": {"O": [1.99, 1.99, 2.04, 2.04], "Zr": [2.48, 2.48]}, "largest_move_of_a_host_atom_Å": 0.22, "the_cell's_moment_μB": 2, "moment_on_the_guest_μB": 2.03, "highest_filled_orbital": {"eV": 2.09, "percent_on_the_guest": 67}, "lowest_empty_orbital": {"eV": 6.41, "percent_on_the_guest": 8}}, "0": {"is_settled": false, "nearest_atoms_Å": {"O": [1.95, 2.0, 2.03, 2.15]}, "largest_move_of_a_host_atom_Å": 0.23, "the_cell's_moment_μB": 1, "moment_on_the_guest_μB": 1.76, "highest_filled_orbital": {"eV": 4.04, "percent_on_the_guest": 24}, "lowest_empty_orbital": {"eV": 6.59, "percent_on_the_guest": 12}}, "-1": {"is_settled": false, "nearest_atoms_Å": {"O": [1.99, 2.03, 2.16, 2.17]}, "largest_move_of_a_host_atom_Å": 0.31, "the_cell's_moment_μB": 2, "moment_on_the_guest_μB": 1.95, "highest_filled_orbital": {"eV": 4.57, "percent_on_the_guest": 22}, "lowest_empty_orbital": {"eV": 6.75, "percent_on_the_guest": 0}}}}}, "structure": {"host": {"relaxed_in": "r²SCAN", "relaxed_by": "our DFT code", "cell": {"a": 5.133, "b": 5.204, "c": 5.312, "alpha": 89.89, "beta": 80.57, "gamma": 89.85}, "sites": [["Hf", "2i", 0.2229, 0.4587, 0.2084], ["Zr", "2i", 0.2246, 0.0427, 0.7095], ["O", "2i", 0.0505, 0.7554, 0.9784], ["O", "2i", 0.052, 0.7403, 0.4782], ["O", "2i", 0.4289, 0.167, 0.3435], ["O", "2i", 0.4318, 0.3345, 0.8447]], "starting_structure": "an ordered model of a disordered alloy, made by putting other elements into a structure from the Materials Project or the Crystallography Open Database and relaxing it with the learned potential PET-OMat"}, "defect_in_r²SCAN": {"supercell_vectors_Å": [[-6.006, 5.199, -5.218], [-6.042, -5.209, -5.214], [-3.35, 0.023, 10.493]], "the_16_nearest_atoms_from_the_guest_by_charge_Å": {"+4": [["O", -0.06, -0.76, 1.59], ["O", 0.04, 0.77, -1.59], ["O", -0.52, -1.57, -0.8], ["O", 0.5, 1.58, 0.8], ["O", 2.22, -1.16, 0.1], ["O", -2.26, 1.18, -0.1], ["Hf", 1.99, 0.26, 1.68], ["Hf", -2.01, -0.24, -1.67], ["Zr", -1.36, -2.51, 1.11], ["Zr", 1.34, 2.52, -1.11], ["O", 2.85, 1.3, -0.07], ["O", -2.88, -1.28, 0.08], ["Zr", 1.27, -2.84, -1.13], ["Zr", -1.3, 2.85, 1.13], ["O", 1.84, -1.32, -2.52], ["O", -1.86, 1.33, 2.52]], "+3": [["O", 0.47, 1.58, 0.79], ["O", -0.52, -1.57, -0.78], ["O", -0.02, 0.81, -1.66], ["O", -0.02, -0.79, 1.67], ["O", 2.24, -1.18, 0.13], ["Hf", 1.93, 0.23, 1.69], ["Hf", -1.97, -0.2, -1.67], ["O", -2.32, 1.22, -0.12], ["Zr", 1.29, 2.5, -1.12], ["Zr", -1.34, -2.47, 1.14], ["O", 2.82, 1.29, -0.07], ["O", -2.86, -1.25, 0.09], ["Zr", 1.27, -2.83, -1.11], ["Zr", -1.31, 2.86, 1.13], ["O", 1.84, -1.31, -2.5], ["O", -1.88, 1.34, 2.51]], "+2": [["O", 0.49, 1.63, 0.8], ["O", -0.51, -1.62, -0.8], ["O", -0.01, 0.82, -1.71], ["O", 0.0, -0.81, 1.72], ["Hf", 1.89, 0.22, 1.66], ["Hf", -1.9, -0.2, -1.65], ["O", 2.3, -1.22, 0.12], ["O", -2.32, 1.24, -0.12], ["Zr", -1.3, -2.43, 1.12], ["Zr", 1.28, 2.44, -1.11], ["O", 2.84, 1.26, -0.08], ["O", -2.85, -1.25, 0.09], ["Zr", 1.26, -2.84, -1.11], ["Zr", -1.27, 2.85, 1.11], ["O", 1.86, -1.32, -2.5], ["O", -1.87, 1.33, 2.51]], "+1, not settled": [["O", -0.55, -1.72, -0.86], ["O", 0.54, 1.73, 0.86], ["O", 0.01, -0.87, 1.84], ["O", -0.02, 0.88, -1.83], ["Hf", 1.83, 0.22, 1.67], ["Hf", -1.84, -0.2, -1.66], ["O", 2.28, -1.22, 0.12], ["O", -2.3, 1.24, -0.12], ["Zr", -1.27, -2.4, 1.1], ["Zr", 1.26, 2.41, -1.1], ["O", 2.85, 1.26, -0.09], ["O", -2.86, -1.24, 0.1], ["Zr", 1.23, -2.84, -1.12], ["Zr", -1.24, 2.85, 1.13], ["O", 1.85, -1.32, -2.51], ["O", -1.87, 1.33, 2.51]], "0": [["O", 0.89, 1.4, 0.95], ["O", -1.45, -0.89, -1.0], ["O", 1.39, -1.46, -0.02], ["O", -0.99, -0.97, 1.58], ["Hf", -0.42, -2.55, 0.21], ["Zr", 2.59, 0.18, 0.65], ["Zr", -0.89, 0.65, -2.44], ["Zr", -2.6, 0.22, 0.62], ["Hf", -0.46, 2.75, 0.14], ["O", 0.32, 2.19, -1.77], ["O", 0.89, -0.47, -2.66], ["O", -2.13, 1.76, -0.86], ["Zr", 0.06, 0.65, 2.86], ["O", -1.53, 1.75, 1.87], ["O", 1.78, -0.42, 2.53], ["Hf", 2.07, -2.01, -2.01]], "-1": [["O", 0.84, 1.39, 0.96], ["O", -1.45, -0.91, -0.94], ["O", 1.34, -1.5, -0.02], ["O", -1.08, -1.08, 1.69], ["Zr", 2.5, 0.17, 0.62], ["Zr", -0.82, 0.62, -2.37], ["Hf", -0.45, -2.55, 0.24], ["Zr", -2.59, 0.2, 0.65], ["Hf", -0.48, 2.71, 0.12], ["O", -2.17, 1.74, -0.83], ["Zr", 0.02, 0.61, 2.85], ["O", 0.88, -0.54, -2.72], ["O", 0.26, 2.29, -1.83], ["O", -1.58, 1.73, 1.9], ["O", 1.74, -0.46, 2.53], ["Hf", 2.04, -2.04, -1.99]]}}}, "notes": {"on all the methods": ["Charges from +5 to −1 were calculated, in a supercell of 72 atoms whose images lie 9.5 Å apart. There, at one mean-value k-point, away from Γ, VASP relaxed 167 defect structures with PBEsol, and then, with r²SCAN, the best at each charge that the defect held. A relaxation stops, often at its first step in the second functional, once it is predicted to gain under 4 meV more in the first or 8 meV in the second (16 after its first step), and that gain is counted. One that runs out of steps may have up to 50 meV left. The size correction (after Kumagai and Oba) uses a static permittivity of 16 to 21 by axis. Of the structures in PBEsol, 72 began from random places, at charges of +4, +3, +2, +1, 0 and −1. Where PBEsol left other forms near the best there, the lowest few were relaxed in r²SCAN too. Last, ten in PBEsol began from the best structure of a nearby charge. That stage found no clearly lower state that is counted.", "With r²SCAN, VASP also ran the states that are stable or nearly so in a larger supercell, of 144 atoms whose images lie 12.4 Å apart, but not every run there finished and came to rest. So they all keep the first cell's energies.", "Only its likeliest places and some random ones were calculated, so a lower one may have been missed.", "A guest that takes a host atom's site, and leaves that atom between the others, can count as this defect too, but the search often misses such forms. The values aren't compared with those of the two as separate defects, which may cost less.", "Only the nearest neighbours are listed, so longer bonds may be left out.", "Every value leaves out spin–orbit coupling, which in r²SCAN hardly changes the host's gap.", "The host was relaxed with its symmetry kept. On a coarser k-mesh that both codes took, VASP's gap with the supercell's PAW files differs from our DFT code's in HSE06 by −0.027 eV (−0.5%), and in DD-RSH-CAM by −0.047 eV (−0.7%). The conduction-band bottom is set by our DFT code's gap, so depths below it from VASP's cells would change by as much against VASP's own.", "DD-RSH-CAM's share of exact exchange comes from the electronic permittivity in r²SCAN, and wasn't made self-consistent. Fitted to the screening in the random-phase approximation on r²SCAN's bands, its inverse range is 1.49 Å⁻¹.", "The search can still miss a lower structure. In 91 settled defects of a random sample, twelve further random starting structures at each charge that they held lowered the least energy at some Fermi level by over 0.1 eV in 11, in r²SCAN's first supercell. The median of those falls was 0.4 eV (17% of the gap), and the largest 1.9 eV. Counting unstable charges too, 27 of 424 states fell by over 0.1 eV. This record's values include no such further random structures.", "To scale any error here, 0.1 eV is 1.9% of this crystal's gap in HSE06. The tests and other runs of ours that the methods' notes cite mostly used earlier builds of the programs."], "on r²SCAN": ["Aligned by the mean electrostatic potential, HSE06's valence-band top lies 0.70 eV below r²SCAN's, and its conduction-band bottom 0.39 eV above r²SCAN's, whose gap is 4.29 eV with the supercell's settings. Unless it is said below, a deep level stays put while those edges move, so its depth changes by that edge's shift.", "At a charge of +3, with two unpaired electrons and 90% of the atoms' spin on one Co, it has 4 O at 1.84 Å. At a charge of +2, with one unpaired electron and 88% of the atoms' spin on one Co, it has 4 O at 1.89 Å. At a charge of +4, with three unpaired electrons and 72% of the atoms' spin on one Co, it has 4 O at 1.77 to 1.84 Å. At a charge of +1, with two unpaired electrons and 88% of the atoms' spin on one Co, it has 4 O at 2.00 to 2.04 Å. At a charge of 0, with one unpaired electron and 77% of the atoms' spin on one Co, it has 4 O at 1.91 to 2.10 Å.", "At a charge of +1 the defect can capture a hole from the valence-band top, which frees 3.02 eV. The atoms then move, by 1.9 amu^½ Å in mass-weighted distance, and give 1.12 eV to phonons, so the emission peaks at 1.90 eV. Of that relaxation, 0.34 eV is the correction for the cell's size, mostly for the ions' polarisation beyond it. The motion and its forces are only those within the cell. By the forces that set off that motion, the phonons' mean energy is 61 meV, and so the Huang–Rhys factor is 18. That makes the band 0.62 eV wide at half its height in the cold, and 0.68 eV at 300 K. The two states' parabolas cross 0.80 eV up, which is the classical barrier to capture without light. Any error in HSE06's gap passes into these energies. Stiff modes rule the phonons' mean energy, so the Huang–Rhys factor is a lower bound. This isn't the light of a transition within Co's own d or f shells, which wasn't calculated. The hole is taken from its band's edge, though by this method it first traps itself in this crystal, by 0.35 eV, which would lower the zero-phonon line by as much. In our tests of an earlier version of this method in GaN, emission peaks were 0.15 to 0.9 eV too low, or 4 to 26% of its gap.", "Where Co has a partly filled d or f shell, its levels are less sure, since r²SCAN misplaces such a shell. The spin isn't settled, since with no unpaired electrons the charge of +1 lies only about 0.08 eV higher than with two. At a charge of +5 a state with four unpaired electrons lay lowest in PBEsol, but had some of its charge in a band. So the one that was kept, with two unpaired electrons, may be an excited state, and that charge more stable than it seems. That near the valence-band top, and at so high a charge, (+4/+3) may not lie in the gap at all, given the error of the correction for the cell's size.", "No formation energy is given at a charge of +5, where the spin that lay lowest in PBEsol had some of its charge in a band, so that the one that was kept may be an excited state.", "With the Fermi level less than 1.82 eV above the valence-band top its energy is below zero, so it would form until it had pushed the Fermi level back.", "The size correction reaches 2.3 eV, so the energy at a charge of +4 is less sure. The level (+4/+3) lies inside r²SCAN's own valence band, and would leave the gap if it moved with that edge to HSE06's. By this method, the last hole at a charge of +4 is bound hardly more deeply, if at all, than one that traps itself in the perfect crystal, which gains 0.35 eV with its self-interaction avoided. So it may belong or pass to the host, and that charge may not be stable. Its structure at a charge of −1 isn't described here, and may differ by bonds that are broken or made. HSE06 often makes so wide a gap too narrow, by a few tenths of an eV or, in the widest, by over 2 eV, so levels may lie further from one edge or both than is given, and one just inside the true gap may be missed. The edges' error also passes into the formation energies of charged states, and of those with a shallow or localised carrier.", "The chemical potentials rest on energies at 0 K in r²SCAN, by our DFT code, of the elements, the host and any competing phases, each relaxed within its symmetry and searched for lower magnetic states in small cells. Those phases were picked from lists of known and predicted crystals by earlier calculations and learned potentials' estimates, so one may have been missed. Unmeasured cells that seem to be only the host with a little of the guest weren't counted."], "on HSE06": ["Our DFT code then relaxed the perfect cell and 14 of the defect's structures in HSE06, on the same lattice. The perfect cell's atoms moved by up to 0.02 Å, which gained 0.10 eV, and the defect's structures were given the same moves beforehand. The valence-band top and the gap of 5.45 eV are HSE06's by our DFT code for the crystal's own cell, whose atoms were relaxed likewise, but on a k-mesh and with its symmetry kept. That widened the gap by 0.07 eV.", "At each structure's end our DFT code searched for a lower electronic state, with the net spin free. The atoms were held in that search, so it can miss a state that is lower only once they have moved. For the states that count it found none more than 0.03 eV lower.", "At a charge of +5 the defect was also relaxed from the structure and spin that it has in DD-RSH-CAM, which gave no clearly lower state that it holds tightly. At a charge of +2 the defect was also relaxed from the structure and spin that it has in DD-RSH-CAM, which gave no clearly lower state that it holds tightly. At a charge of +1 the defect was also relaxed from the structure and spin that it has in DD-RSH-CAM, which gave no clearly lower state that it holds tightly. At a charge of −1 the defect was also relaxed from the structure and spin that it has in DD-RSH-CAM, which gave no clearly lower state that it holds tightly.", "As the Fermi level rises through the gap, the defect's charge goes from +3 to +2, then +1, then 0, then −1. (+3/+2) lies 1.20 eV above the valence-band top and 4.25 eV below the conduction-band bottom. (+2/+1) lies 3.08 eV above the valence-band top and 2.37 eV below the conduction-band bottom. (+1/0) lies 4.51 eV above the valence-band top and 0.93 eV below the conduction-band bottom. (0/−1) lies 4.99 eV above the valence-band top and 0.45 eV below the conduction-band bottom.", "Counting from the valence-band top, the study from r²SCAN's energies, in HSE06's gap of 5.38 eV on r²SCAN's structure, has (+4/+3) at 0.23 eV; (+3/+2) at 1.34 eV; (+2/+1) at 3.02 eV; (+1/0) at 4.11 eV; (0/−1) at 4.43 eV.", "At a charge of +3, with two unpaired electrons and 91% of the atoms' spin on one Co, it has 4 O at 1.81 to 1.84 Å. At a charge of +2, with one unpaired electron and 91% of the atoms' spin on one Co, it has 4 O at 1.88 Å. At a charge of +1, with two unpaired electrons and 89% of the atoms' spin on one Co, it has 4 O at 2.00 to 2.04 Å. At a charge of 0, with one unpaired electron and 71% of the atoms' spin on one Co, it has 4 O at 1.92 to 2.12 Å. At a charge of −1, it has 4 O at 1.87 to 2.28 Å.", "The defect's own relaxation in HSE06 gained 0.80 eV at +5, 0.06 eV at +4, 0.02 eV at +3, 0.01 eV at +2, 0.01 eV at +1, 0.02 eV at 0 and 0.05 eV at −1.", "At a charge of +1 the defect can capture a hole from the valence-band top, which frees 3.08 eV. The atoms then move, by 2.0 amu^½ Å in mass-weighted distance, and give 1.36 eV to phonons, so the emission peaks at 1.72 eV. Of that relaxation, 0.36 eV is the correction for the cell's size, mostly for the ions' polarisation beyond it. The motion and its forces are only those within the cell. By the forces that set off that motion, the phonons' mean energy is 63 meV, and so the Huang–Rhys factor is 22. That makes the band 0.69 eV wide at half its height in the cold, and 0.75 eV at 300 K. The two states' parabolas cross 0.54 eV up, which is the classical barrier to capture without light. Any error in HSE06's gap passes into these energies. Stiff modes rule the phonons' mean energy, so the Huang–Rhys factor is a lower bound. This isn't the light of a transition within Co's own d or f shells, which wasn't calculated. This hybrid's light, as it's calculated here, wasn't checked against measurement.", "Where Co has a partly filled d or f shell, its levels are less sure, since its starting structures and spins come from semilocal functionals, and a hybrid too can misplace such a shell.", "HSE06 often makes so wide a gap too narrow, by a few tenths of an eV or, in the widest, by over 2 eV, so levels may lie further from one edge or both than is given, and one just inside the true gap may be missed."], "on DD-RSH-CAM": ["Our DFT code then relaxed the perfect cell and 13 of the defect's structures in DD-RSH-CAM, on the same lattice. The perfect cell's atoms moved by up to 0.06 Å, which gained 0.20 eV, and the defect's structures were given the same moves beforehand. The valence-band top and the gap of 6.53 eV are DD-RSH-CAM's by our DFT code for the crystal's own cell, whose atoms were relaxed likewise, but on a k-mesh and with its symmetry kept. That widened the gap by 0.14 eV. DD-RSH-CAM's share of exact exchange falls from 100% at short range to 21% at long range, which is the inverse of the crystal's electronic permittivity, and is half way between at 0.3 Å. Where a band edge is made of d levels whose shell isn't full, DD-RSH-CAM's gap can be far too wide: by 1 to 3 eV in the monoxides from MnO to NiO (Liu et al., 2020, J. Phys.: Condens. Matter 32, 015502). In our tests it is 0.7 eV too wide in TiO₂, whose shell is empty, and in LiCoO₂, whose cobalt has no moment, it is 6.5 eV where HSE06 gives 4.2.", "At a charge of +5 the last holes include some on the host's atoms, up to 5.7 Å from the guest. Their level of 0.49 eV is hardly deeper, if at all, than that of a hole in the perfect crystal, which we estimate at 1.18 eV. So that charge isn't counted. Whether a charge more positive than +3 is stable isn't known.", "At each structure's end our DFT code searched for a lower electronic state, with the net spin free. The atoms were held in that search, so it can miss a state that is lower only once they have moved. At a charge of +2 the state that counts is that search's, with three unpaired electrons, and lies 0.60 eV below the state with one unpaired electron from which the search began, which is part of its gain on relaxing. At a charge of +1 the state that counts is that search's, with two unpaired electrons, and lies 0.91 eV below the state with no net spin from which the search began, which is part of its gain on relaxing. At a charge of −1 the state that counts is that search's, with two unpaired electrons, and lies 1.20 eV below the state with no net spin from which the search began, which is part of its gain on relaxing.", "At a charge of +5 the defect was also relaxed from the structure and spin that it has in HSE06, which gave no clearly lower state that it holds tightly. At a charge of +2 the defect was also relaxed from the structure and spin that it has in HSE06, which gave no clearly lower state that it holds tightly. At a charge of −1 the defect was also relaxed from the structure and spin that it has in HSE06, which gave no clearly lower state that it holds tightly.", "As the Fermi level rises through the gap, the defect's charge seems to go from +5 to +3, then +2, then +1, then 0, then −1. (+5/+3) isn't settled, and came out 0.49 eV above the valence-band top and 6.04 eV below the conduction-band bottom. It takes more than one electron at once (negative U), and there the charge +4 lies 0.45 eV higher. (+3/+2) lies 1.40 eV above the valence-band top and 5.13 eV below the conduction-band bottom. (+2/+1) lies 4.37 eV above the valence-band top and 2.15 eV below the conduction-band bottom. (+1/0) lies 5.71 eV above the valence-band top and 0.82 eV below the conduction-band bottom. (0/−1) lies 5.73 eV above the valence-band top and 0.80 eV below the conduction-band bottom.", "Counting from the valence-band top, the study from r²SCAN's energies, in HSE06's gap of 5.4 eV, has (+4/+3) at 0.23 eV; (+3/+2) at 1.34 eV; (+2/+1) at 3.02 eV; (+1/0) at 4.11 eV; (0/−1) at 4.43 eV. That puts (+4/+3) 5.15 eV, (+3/+2) 4.03 eV, (+2/+1) 2.36 eV, (+1/0) 1.27 eV and (0/−1) 0.94 eV below HSE06's conduction-band bottom.", "At a charge of +3, with two unpaired electrons and 90% of the atoms' spin on one Co, it has 4 O at 1.82 Å. At a charge of +2, with three unpaired electrons and 90% of the atoms' spin on one Co, it has 4 O at 1.93 to 1.97 Å. At a charge of +5, with four unpaired electrons and 69% of the atoms' spin on one Co and one O, it has 4 O at 1.79 to 1.86 Å. At a charge of +1, with two unpaired electrons and 88% of the atoms' spin on one Co, it has 4 O at 1.99 to 2.04 Å. At a charge of 0, with one unpaired electron and 68% of the atoms' spin on one Co, it has 4 O at 1.95 to 2.15 Å.", "The defect's own relaxation in DD-RSH-CAM gained 1.12 eV at +5, 0.17 eV at +4, 0.12 eV at +3, 0.68 eV at +2, 0.98 eV at +1, 0.07 eV at 0 and 1.53 eV at −1.", "At a charge of +1 the defect can capture a hole from the valence-band top, which frees 4.37 eV. The atoms then rearrange, by 29.1 amu^½ Å in mass-weighted distance, and give 1.12 eV to phonons, so the emission peaks at 3.26 eV. Of that relaxation, 0.36 eV is the correction for the cell's size, mostly for the ions' polarisation beyond it. The motion and its forces are only those within the cell. An atom moves by 1.5 Å or more, even to the nearest copy of the final structure. Any error in DD-RSH-CAM's gap passes into these energies. So this capture's relaxation may include a step from one well to another, which one pair of parabolas doesn't describe, and no phonon energy, Huang–Rhys factor, barrier or width is given. This isn't the light of a transition within Co's own d or f shells, which wasn't calculated. This hybrid's light, as it's calculated here, wasn't checked against measurement.", "Where Co has a partly filled d or f shell, its levels are less sure, since its starting structures and spins come from semilocal functionals, and a hybrid too can misplace such a shell. At a charge of +5 the correction for the cell's size is 2.1 eV. It takes the charge as a point, and hasn't been tested here at so high a charge, so what rests on that state is less sure than usual.", "The charge 0 is stable by only 0.01 eV, which is within this method's error, so it may not be stable at all.", "The search can miss holes that are trapped on separate anions, and the hybrid was given a further start for them only where its notes say so, on one choice of atoms. So a state with several holes may lie lower than any here, by some tenths of an eV or more, which would move or add levels on the valence band's side."]}, "run_times": ["HSE06 single point, with a search for lower states, in our DFT code (72 atoms): 23 s on one H200.", "HSE06 relaxation, with a search for lower states, in our DFT code (72 atoms): 20 s on one H200.", "HSE06 band edges of the host in our DFT code (12 atoms): 26 s on 16 vCPUs (AMD EPYC).", "HSE06 relaxation of the host's own cell in our DFT code (12 atoms): 180 s on 8 vCPUs (Intel Xeon).", "HSE06 band edges of the host in our DFT code (12 atoms): 40 s on 8 vCPUs (AMD EPYC).", "HSE06 relaxation, with a search for lower states, in our DFT code, 14 runs (73 atoms): 1,371 to 8,899 s each on 8 vCPUs (AMD EPYC, Intel Xeon).", "DD-RSH-CAM single point, with a search for lower states, in our DFT code (72 atoms): 27 s on one H200.", "DD-RSH-CAM relaxation, with a search for lower states, in our DFT code (72 atoms): 22 s on one H200.", "DD-RSH-CAM band edges of the host in our DFT code (12 atoms): 32 s on 16 vCPUs (AMD EPYC).", "DD-RSH-CAM relaxation of the host's own cell in our DFT code (12 atoms): 278 s on 8 vCPUs (Intel Xeon).", "DD-RSH-CAM band edges of the host in our DFT code (12 atoms): 132 s on 8 vCPUs (AMD EPYC).", "DD-RSH-CAM relaxation, with a search for lower states, in our DFT code, 13 runs (73 atoms): 2,946 to 15,681 s each on 8 vCPUs (AMD EPYC, Intel Xeon).", "HSE06 single point, with a search for lower states, in our DFT code (73 atoms): 1,991 s on 8 vCPUs (Intel Xeon).", "DD-RSH-CAM single point, with a search for lower states, in our DFT code (73 atoms): 2,206 s on 8 vCPUs (AMD EPYC).", "HSE06 single point of a reference in our DFT code (2 atoms): 372 s on 8 vCPUs (AMD EPYC).", "r²SCAN single point, with a search for lower states, in our DFT code, 7 runs (72 to 73 atoms): 45 to 454 s each on 8 vCPUs (AMD EPYC, Intel Xeon).", "r²SCAN single point of a reference in our DFT code (2 atoms): 17 s on 8 vCPUs (AMD EPYC).", "G₀W₀ of the host in our DFT code (12 atoms): 14 s on 16 vCPUs (AMD EPYC).", "G₀W₀ of a doped supercell in our DFT code (73 atoms): 69 s on 16 vCPUs (AMD EPYC)."]}